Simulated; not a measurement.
{"formula": "CuSbTe", "space_group": "C2/m", "property": "plasma frequency and Fermi velocity", "method": {"name": "r²SCAN+rVV10", "program": "The DFT code and BoltzTraP2 26.3.1", "known_error": "In our tests on 28 metals, its plasma frequencies missed the measured ones by 13% in the median and were mostly too high, most of all in the magnets Fe and FeSn, at 1.7 and 2.6 times the measured."}, "notes": ["BoltzTraP2 interpolated the bands from 5209 irreducible k-points. The sums over the Fermi surface are at 300 K, without spin–orbit coupling. The plasma frequency is Drude's, unscreened. All electrons are taken to have one mean free path λ, which isn't calculated. Correlations that make electrons heavier are left out.", "The remaining notes are on the crystal's structure and ground state.", "r²SCAN+rVV10 puts Cu's and Ag's filled d levels too high, so such a compound's gap is typically 0.6 to 1.1 eV too narrow, and can close."], "caution": "Some of these results are doubtful; see the notes after them.", "values": {"plasma_frequency_eV": 1.09, "rms_fermi_velocity_1e5_m_per_s": 3.71, "resistivity_times_mean_free_path_1e-16_ohm_m2": 169, "lowest_plasma_frequency_eV": 0.49, "highest_plasma_frequency_eV": 1.58, "resistivity_times_mean_free_path_along_best_axis_1e-16_ohm_m2": 83.6, "resistivity_times_mean_free_path_along_worst_axis_1e-16_ohm_m2": 519}, "structure": {"cell": {"a": 11.599, "b": 4.25, "c": 6.975, "beta": 103.2}, "sites": [["Cu", "4i", 0.1875, 0, 0.4771], ["Sb", "4i", 0.2027, 0, 0.8648], ["Te", "4i", 0.4083, 0, 0.7013]], "relaxed_in": "r²SCAN+rVV10", "starting_structure": "a calculated one from the Alexandria database"}, "ground_state": {"method": "r²SCAN+rVV10", "program": "dft", "energy_above_hull_meV_per_atom": 100, "magnetic_order": "none"}, "notes_on_the_results": {"notes": ["The plasma frequency is 1.58 eV along b, 0.91 at 4° from the normal to the ab plane and 0.49 at 4° from a, with a root mean square of 1.09. On their own k-mesh, these sums have 0.092 states per eV and atom at the Fermi level.", "The resistivity times λ is 83.6 × 10⁻¹⁶ Ω m² along b, 262 at 5° from c and 519 at 5° from the normal to the bc plane, with a harmonic mean of 169.", "In this method it has few carriers, whose number rests on a slight overlap of the bands, so these figures are only rough.", "The remaining notes are on the crystal's structure and ground state.", "The crystal's relaxation moved far from the starting structure.", "The crystal's relaxation began in space group P-1 with 6 atoms in the primitive cell, and ended within 0.03 Å of the higher symmetry of space group C2/m.", "Another structure of this formula, one built by analogy with a form of CuAsTe, in space group Pnma, lies 79 meV per atom below the crystal."]}, "run_times": {"this_property": ["r²SCAN+rVV10 single point with band energies, 9 runs (6 atoms, 288 k-points): from 10 s (bands at 232 k-points) to 31 s (bands at 1,737 k-points) on 16 vCPUs (AMD EPYC), summing to 2.9 min.", "BoltzTraP2, band interpolation and Boltzmann transport, 3 runs (6 atoms, 3 bands): from 3 s (232 irreducible k-points) to 15 s (1,816 irreducible k-points) on 4 vCPUs (AMD EPYC), summing to 22 s.", "BoltzTraP2, band interpolation and Boltzmann transport (6 atoms, 3 bands, 5,209 irreducible k-points): 49 s on 32 vCPUs (Intel Xeon).", "Together these used 74 vCPU-minutes."]}}